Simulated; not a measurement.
{"formula": "Mn6CoRh", "space_group": "P4/mmm", "property": "Bader charges", "method": {"name": "r²SCAN, with Bader's analysis of the density", "program": "our DFT code", "known_error": "In our tests on over 100 crystals, our DFT code's and VASP's mean charges of an element differed by 0.01 e in the median, and by about 0.3 e at most, in perchlorates, where our DFT code's match a calculation with all the electrons."}, "notes": ["Sites are numbered by element in the order of the structure's list, and are given only where an element's atoms differ by 0.05 e or more.", "A Bader charge is not an oxidation state: in a salt it's usually smaller, and in an alloy it also counts how the atoms share the space.", "Our own script averages the atoms' charges, and gives any maximum of the density on a bond between two like atoms of a non-metal or metalloid to those atoms.", "Electrons between the atoms, as in an electride, count as an atom's unless the density has a maximum there.", "The remaining notes are on the crystal's structure and ground state.", "r²SCAN puts the magnetic metals Cr, Fe and Co too low in energy beside many of their compounds, so one that has been made can seem unstable, most of all where that element is among its competing phases.", "r²SCAN can give a metal moments that are too large, or that the real one lacks, and can choose the wrong order.", "r²SCAN's large moments on Mn made several metals' volumes over 5% too large in our tests."], "values": {"mean_charges_e": {"Mn": 0.29, "Co": -0.6, "Rh": -1.16}, "charges_of_unlike_sites_e": {"Mn1": 0.12, "Mn2": 0.37, "Mn3": 0.32}, "mean_basin_volumes_Å3": {"Mn": 12.4, "Co": 14.1, "Rh": 18.9}}, "structure": {"cell": {"a": 3.895, "c": 7.061}, "sites": [["Mn", "1a", 0, 0, 0], ["Mn", "1b", 0, 0, 0.5], ["Mn", "4i", 0, 0.5, 0.2402], ["Co", "1c", 0.5, 0.5, 0], ["Rh", "1d", 0.5, 0.5, 0.5]], "relaxed_in": "r²SCAN", "starting_structure": "a calculated one from the Alexandria database"}, "ground_state": {"method": "r²SCAN", "program": "our DFT code", "energy_above_hull_meV_per_atom": 50, "magnetic_order": "ferrimagnetic"}, "run_times": {"this_property": ["Our DFT code, r²SCAN single point with Bader charges (8 atoms, 810 k-points, spin-polarised): 85 s on 4 vCPUs (AMD EPYC)."]}}